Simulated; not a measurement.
{"formula": "Cs2Hg3S4", "space_group": "Ibam", "property": "the band gap in LAK, TASK, mTASK or HLE17, semilocal stand-ins for a hybrid", "method": {"name": "a meta-GGA made for gaps, starting from the crystal as relaxed in r²SCAN+rVV10", "program": "VASP 6.6.1", "settings": {"functional": "LAK"}, "run_in": "LAK", "in_general": "Each meta-GGA is self-consistent on the ground state's structure and magnetic order, without spin–orbit coupling. Against measured gaps, our mean signed errors for s–p semiconductors and for insulators over 4.5 eV were: TASK +0.1 and −0.5 eV, mTASK +0.4 and +0.5, LAK −0.2 and −2.4, HLE17 −0.3 and −1.7, and r²SCAN −0.6 and −2.5. All were low for oxides with empty d shells, and TASK averaged −0.7 in oxides and fluorides. VASP gives the levels, and our own scripts find the band edges. Any check in GPAW calls Libxc through a wrapper of our own for LAK and HLE17, and makes some of its PAW files afresh."}, "values": {"band_gap_in_LAK_in_eV": 2.52, "excess_of_the_least_direct_gap_over_the_band_gap_in_LAK_in_eV": 0.01}, "structure": {"cell": {"a": 6.252, "b": 11.627, "c": 14.379}, "sites": [["Cs", "8j", 0.2407, 0.3799, 0], ["Hg", "4a", 0, 0, 0.25], ["Hg", "8g", 0, 0.3431, 0.25], ["S", "16k", 0.2215, 0.1326, 0.1414]], "relaxed_in": "r²SCAN+rVV10", "starting_structure": "a measured one from the Crystallography Open Database"}, "notes_on_the_results": {"notes": ["Band gap in LAK, by VASP, on the structure that r²SCAN+rVV10 gave: 2.52 eV, indirect, from a point near k = (0.21, 0, 0) to Γ. At their nearest, the two edges' k-points lie 0.21 Å⁻¹ apart. The least direct gap is 2.54 eV, at Γ. Here k is in the reciprocal axes of the conventional cell.", "Band gap in r²SCAN+rVV10 itself, by our DFT code in the ground state: 2.26 eV, direct, at Γ."]}, "run_times": {"this_calculation": ["VASP, LAK ground state and band-edge search (18 atoms, 24 k-points): 14 min on 16 vCPUs (Intel Xeon)."]}}